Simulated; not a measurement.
{"material": "amorphous SiO₂/largely crystalline HfO₂ with an oxide layer of U, at 10.9×10¹⁴ cations/cm²", "family": "thinner and thicker dipole layers between amorphous silica and largely crystalline hafnia", "design": {"dopant": "U", "codopant": null, "share": 50, "cations": 12}, "added_cations_1e14_per_cm2": {"U": 10.88}, "method": "Learned potentials made this structure. NEP89 quenched the two films, and PET-MAD relaxed them, and then, with every mass set to 25 u, melted the middle of the stack at 5000 K, held it at 3200 K for 4.5 ps, cooled it to 1400 K in 9 ps and then to 100 K, and relaxed it. r²SCAN at 500 eV (PAW, Γ point, dipole correction) then relaxed it for up to 12 steps, towards 0.12 eV/Å. Atoms tagged 0 stayed where the potentials put them, and those tagged 2 moved as one body. The undoped stacks' and crystalline oxides' values were calculated beforehand in the DFT code, with the same PAW files. A threshold shift is the vacuum step of a blank, which is the same stack with a layer of HfO₂, less this stack's. The blank's layer has as many cations as this one. What HSE06 adds to the blank is taken from a blank with eight. No cell was tested for whether bonds still join the silica to the hafnia.", "check_against_measurements": "At this dose the method failed its check. With La, Al and Y, mean shifts from the blank were 0.37 V off, where predicting no shift gives 0.29, though the three came out in the measured order. From the stack with no layer, which wasn't the check's zero, they were 0.20 V off. The measured values were interpolated or scaled from other doses, and the other elements and quantities are unchecked at this one. No measured shift was compared for U.", "limits": "There is no silicon channel, gate metal or fixed charge, and the layer was put at the interface by hand. The potentials have no explicit long-range electrostatics. PET-MAD's energies favour large dipoles more than r²SCAN's do, so it probably exaggerates differences between layers. The slab's free faces can set its gap. The melt's height is fixed by an assumed volume for each oxide, which the added thickness mostly repeats.", "note": "This is one small glass. Its step scatters from glass to glass by 0.6 to 1.2 V, depending on the layer, so only the mean of many is a prediction. A state's shares are as the DFT code divides it among the atoms, and another division would give other shares.", "zero_of_the_shifts": "The blank only adds HfO₂ to HfO₂, which should shift nothing, yet its vacuum step lies 0.41 ± 0.05 V from that of the stack with no layer, for an unknown cause. So the zero of these shifts is unsure by about that much, and those from the blank were mostly more negative than the measured ones. This layer's mean shift is negative from the blank and positive from the stack with no layer, so the calculation doesn't show which way it moves a threshold.", "threshold_shift_of_all_cells_V": {"mean": -0.301, "standard_error": 0.068, "cells": 117, "mean_from_the_stack_with_no_layer": 0.096}, "r2SCAN": {"vacuum_step_hafnia_less_silica_eV": -1.466, "slab_gap_eV": 1.679, "highest_filled_state_shares": {"Si": 0.01, "O": 0.74, "Hf": 0.0, "U": 0.25}, "lowest_empty_state_shares": {"Si": 0.0, "O": 0.1, "Hf": 0.0, "U": 0.9}, "threshold_shift_V": 0.42, "largest_force_left_eV_per_angstrom": 0.644, "dopants": {"U": {"effective_coordination_number": 3.84, "oxygen_bond_angstrom": 1.955, "share_of_its_oxygens_on_Si": 0.21, "share_of_its_oxygens_on_Hf": 0.19}}, "Si_O_Si_bridges": 44, "oxygens_on_one_Si": 9, "O_O_bonds": 0}, "structure_from_the_learned_potentials": {"cell_angstrom": [10.5, 10.5, 33.0], "elements": "Si O O Si Si Si Si O O Si Si O Si O O O O O O Si O O Si O O O O Si O Si O Si O O O O O O Si O O O Si O Si O Si Si O Si O Si Si O O Si O O O O O O O Si O Si O O O O O O O O O Hf Hf Hf O O O Hf O Hf O Hf O Hf Hf Hf O O O Hf O O Hf Hf O O Hf Hf O O O Hf O O Hf O O Hf O O O O O Hf Hf O O Hf O O Hf O O Hf Hf O O O O O O O O O O O Hf O O O O U O O O U O O U O O U U O O O O O O U O O O O O U O U O O O O O O O U O O U O O U O O O O O U", "tags": "000110000011010101110110011001011111011101001111100011011110010010101010121212222212222122112112112121211122111211212122112212222111211211211122111111111111111111111111111111111111111111111111", "positions_angstrom": [[0.76, 0.581, 6.132], [4.452, 4.374, 8.298], [8.65, 3.185, 7.021], [3.357, 2.293, 11.206], [8.778, 6.977, 12.027], [4.683, 7.5, 6.832], [5.706, 1.906, 6.225], [0.191, 9.733, 6.839], [2.17, 0.05, 5.48], [8.631, 1.666, 6.432], [6.321, 7.2, 10.851], [6.322, 8.735, 11.329], [9.533, 9.768, 7.981], [8.242, 0.125, 10.702], [4.379, 6.017, 6.219], [9.398, 6.337, 10.68], [1.183, 1.844, 7.057], [1.437, 0.816, 13.882], [6.945, 7.996, 14.526], [9.756, 4.772, 10.756], [5.341, 3.475, 5.96], [5.872, 10.317, 9.503], [4.943, 0.817, 13.093], [3.704, 10.429, 7.735], [3.813, 7.754, 8.187], [2.916, 8.357, 10.711], [9.061, 8.53, 11.772], [9.352, 4.511, 7.625], [2.787, 3.875, 6.321], [0.528, 5.592, 13.119], [4.206, 8.718, 5.841], [4.878, 0.134, 16.056], [10.242, 9.692, 9.428], [4.159, 2.134, 12.606], [9.999, 5.026, 23.944], [8.714, 3.956, 11.727], [7.197, 1.58, 5.682], [10.048, 8.65, 23.818], [3.199, 4.409, 9.37], [4.839, 6.674, 10.531], [8.646, 0.603, 7.674], [3.624, 3.83, 10.799], [1.56, 3.396, 7.269], [2.054, 3.38, 8.814], [3.528, 7.235, 9.72], [10.11, 3.908, 17.491], [9.611, 9.768, 10.916], [0.794, 1.183, 12.475], [4.246, 7.326, 13.476], [7.62, 7.162, 7.98], [9.89, 1.242, 5.439], [4.726, 0.668, 8.765], [6.681, 10.238, 10.906], [9.85, 1.866, 12.716], [8.622, 8.436, 7.977], [9.175, 3.275, 13.137], [7.115, 6.929, 9.474], [3.89, 1.362, 9.977], [2.128, 0.04, 21.602], [9.582, 4.357, 9.221], [0.354, 4.46, 6.99], [2.052, 8.774, 14.621], [4.675, 0.869, 5.505], [4.265, 4.461, 6.674], [9.48, 6.413, 16.484], [3.661, 10.243, 6.11], [2.608, 5.909, 9.512], [8.454, 5.859, 7.396], [10.358, 4.119, 13.939], [5.608, 1.663, 7.842], [5.928, 8.935, 20.065], [6.298, 7.531, 7.093], [10.36, 6.802, 22.152], [6.493, 1.559, 27.559], [3.882, 6.208, 18.834], [5.055, 1.558, 26.033], [6.112, 1.571, 22.022], [10.311, 5.053, 26.029], [6.168, 10.307, 25.746], [8.938, 5.052, 27.497], [3.642, 6.813, 25.554], [10.305, 1.558, 26.03], [7.527, 8.567, 23.743], [5.053, 8.559, 26.039], [3.64, 10.311, 25.551], [7.641, 10.306, 27.131], [8.9, 3.298, 25.546], [3.499, 6.73, 23.404], [7.643, 6.806, 27.131], [7.644, 3.303, 27.129], [10.064, 3.364, 21.984], [4.945, 3.299, 21.98], [3.682, 8.563, 27.511], [0.872, 4.959, 22.409], [10.038, 1.582, 23.887], [8.893, 6.808, 25.546], [3.429, 10.279, 23.428], [8.687, 10.296, 23.409], [1.241, 8.558, 27.558], [7.51, 3.409, 21.589], [2.391, 6.808, 27.136], [8.61, 3.351, 23.417], [6.176, 3.306, 25.738], [2.241, 1.46, 23.723], [4.743, 9.085, 15.775], [3.509, 3.284, 23.435], [0.927, 3.306, 25.738], [6.499, 5.054, 27.559], [0.831, 1.617, 22.303], [7.512, 1.606, 23.511], [2.031, 8.164, 20.279], [2.392, 3.306, 27.132], [4.778, 1.512, 23.848], [7.388, 10.202, 21.811], [0.92, 6.808, 25.745], [4.77, 8.57, 23.89], [0.918, 10.309, 25.745], [8.719, 6.85, 23.419], [2.388, 10.309, 27.135], [8.934, 8.558, 27.501], [8.437, 0.552, 18.293], [6.154, 8.523, 22.212], [3.684, 1.558, 27.507], [3.649, 3.304, 25.55], [6.129, 5.12, 22.009], [6.168, 6.809, 25.747], [1.247, 5.055, 27.558], [10.305, 8.558, 26.031], [5.06, 5.055, 26.034], [5.93, 3.496, 15.94], [3.946, 10.07, 12.894], [7.517, 5.069, 23.565], [8.89, 10.308, 25.544], [4.815, 5.054, 23.832], [8.608, 0.995, 15.677], [6.494, 8.557, 27.561], [4.761, 10.305, 21.912], [6.468, 1.332, 20.037], [1.241, 1.561, 27.56], [4.912, 6.851, 21.955], [0.674, 8.643, 21.847], [2.284, 8.455, 23.149], [3.687, 5.057, 27.503], [8.934, 1.553, 27.504], [9.907, 9.237, 14.405], [2.231, 5.854, 19.571], [3.917, 1.219, 19.468], [1.727, 0.429, 18.782], [3.951, 9.156, 18.332], [5.694, 4.84, 17.94], [4.463, 3.472, 18.216], [7.965, 3.136, 14.18], [3.259, 9.899, 19.847], [5.431, 0.925, 14.656], [2.155, 3.698, 16.418], [5.506, 7.151, 15.136], [7.141, 10.143, 19.154], [2.272, 5.048, 23.874], [7.496, 3.373, 17.943], [10.123, 10.398, 21.914], [6.686, 6.202, 17.14], [7.422, 6.892, 21.836], [0.626, 4.727, 11.656], [9.623, 7.5, 18.143], [6.11, 5.011, 19.926], [2.059, 3.251, 21.98], [9.568, 6.372, 13.286], [7.78, 8.454, 18.092], [4.34, 6.024, 15.996], [2.602, 8.491, 12.836], [2.562, 5.964, 21.632], [0.549, 4.875, 16.164], [8.646, 5.568, 19.294], [0.793, 1.28, 16.508], [6.061, 0.6, 17.069], [1.974, 3.427, 19.106], [1.37, 5.783, 14.625], [1.122, 6.31, 17.842], [6.22, 0.697, 12.118], [0.291, 10.333, 15.478], [0.416, 10.264, 11.754], [0.008, 9.021, 17.146], [7.262, 2.21, 15.978], [1.451, 6.892, 12.506], [1.793, 1.983, 11.493], [2.568, 2.098, 17.906], [9.907, 8.291, 19.874], [3.508, 0.91, 16.514], [9.612, 2.15, 19.792], [7.194, 6.534, 12.056], [0.549, 5.221, 20.235], [8.891, 3.766, 19.621]]}, "structure_after_r2SCAN": {"cell_angstrom": [10.5, 10.5, 33.0], "elements": "Si O O Si Si Si Si O O Si Si O Si O O O O O O Si O O Si O O O O Si O Si O Si O O O O O O Si O O O Si O Si O Si Si O Si O Si Si O O Si O O O O O O O Si O Si O O O O O O O O O Hf Hf Hf O O O Hf O Hf O Hf O Hf Hf Hf O O O Hf O O Hf Hf O O Hf Hf O O O Hf O O Hf O O Hf O O O O O Hf Hf O O Hf O O Hf O O Hf Hf O O O O O O O O O O O Hf O O O O U O O O U O O U O O U U O O O O O O U O O O O O U O U O O O O O O O U O O U O O U O O O O O U", "tags": "000110000011010101110110011001011111011101001111100011011110010010101010121212222212222122112112112121211122111211212122112212222111211211211122111111111111111111111111111111111111111111111111", "positions_angstrom": [[0.76, 0.581, 6.132], [4.452, 4.374, 8.298], [8.65, 3.185, 7.021], [3.371, 2.263, 11.245], [8.804, 6.969, 12.04], [4.683, 7.5, 6.832], [5.706, 1.906, 6.225], [0.191, 9.733, 6.839], [2.17, 0.05, 5.48], [8.631, 1.666, 6.432], [6.336, 7.159, 10.832], [6.326, 8.695, 11.298], [9.533, 9.768, 7.981], [8.242, 0.072, 10.646], [4.379, 6.017, 6.219], [9.443, 6.351, 10.692], [1.183, 1.844, 7.057], [1.164, 0.906, 13.997], [7.062, 7.91, 14.36], [9.741, 4.773, 10.74], [5.341, 3.475, 5.96], [5.861, 10.251, 9.441], [4.974, 0.755, 13.026], [3.704, 10.429, 7.735], [3.813, 7.754, 8.187], [2.936, 8.332, 10.674], [9.071, 8.524, 11.796], [9.352, 4.511, 7.625], [2.787, 3.875, 6.321], [0.536, 5.519, 13.077], [4.206, 8.718, 5.841], [5.095, -0.15, 15.914], [10.261, 9.685, 9.429], [4.205, 2.112, 12.636], [10.494, 4.692, 23.652], [8.643, 4.019, 11.69], [7.197, 1.58, 5.682], [10.518, 8.365, 23.546], [3.205, 4.386, 9.376], [4.861, 6.626, 10.494], [8.646, 0.603, 7.674], [3.613, 3.8, 10.812], [1.56, 3.396, 7.269], [2.054, 3.38, 8.814], [3.55, 7.195, 9.695], [10.336, 3.513, 17.322], [9.617, 9.747, 10.912], [0.716, 1.187, 12.5], [4.237, 7.269, 13.331], [7.62, 7.162, 7.98], [9.89, 1.242, 5.439], [4.726, 0.668, 8.765], [6.683, 10.185, 10.831], [9.772, 1.892, 12.528], [8.622, 8.436, 7.977], [9.074, 3.249, 13.053], [7.15, 6.89, 9.475], [3.906, 1.338, 10.005], [2.597, -0.333, 21.446], [9.582, 4.357, 9.221], [0.354, 4.46, 6.99], [1.933, 8.784, 14.493], [4.675, 0.869, 5.505], [4.265, 4.461, 6.674], [9.812, 6.048, 16.481], [3.661, 10.243, 6.11], [2.612, 5.884, 9.518], [8.454, 5.859, 7.396], [10.245, 4.053, 13.906], [5.608, 1.663, 7.842], [6.228, 8.742, 19.753], [6.298, 7.531, 7.093], [10.841, 6.496, 21.92], [6.977, 1.271, 27.287], [4.406, 6.235, 18.629], [5.538, 1.27, 25.762], [6.566, 1.287, 21.741], [10.794, 4.765, 25.757], [6.651, 10.019, 25.475], [9.421, 4.764, 27.226], [4.125, 6.525, 25.282], [10.789, 1.269, 25.759], [8.002, 8.292, 23.463], [5.536, 8.271, 25.767], [4.123, 10.023, 25.279], [8.124, 10.018, 26.86], [9.383, 3.01, 25.274], [3.968, 6.44, 23.15], [8.127, 6.518, 26.86], [8.127, 3.015, 26.858], [10.527, 3.061, 21.626], [5.414, 3.01, 21.719], [4.165, 8.275, 27.239], [1.347, 4.659, 22.096], [10.522, 1.327, 23.603], [9.377, 6.52, 25.275], [3.905, 9.99, 23.183], [9.146, 10.02, 23.132], [1.725, 8.27, 27.287], [7.954, 3.153, 21.328], [2.874, 6.52, 26.864], [9.116, 3.057, 23.144], [6.66, 3.018, 25.466], [2.721, 1.183, 23.471], [4.895, 8.814, 15.582], [3.977, 2.989, 23.17], [1.41, 3.017, 25.466], [6.982, 4.766, 27.287], [1.33, 1.308, 22.034], [7.99, 1.319, 23.202], [2.406, 7.794, 20.021], [2.876, 3.018, 26.861], [5.26, 1.224, 23.578], [7.844, 9.902, 21.502], [1.403, 6.52, 25.474], [5.261, 8.302, 23.617], [1.401, 10.021, 25.473], [9.19, 6.554, 23.156], [2.872, 10.021, 26.863], [9.417, 8.27, 27.23], [8.864, 0.115, 17.828], [6.616, 8.244, 21.956], [4.167, 1.27, 27.236], [4.132, 3.016, 25.278], [6.582, 4.85, 21.8], [6.652, 6.521, 25.476], [1.73, 4.767, 27.287], [10.788, 8.27, 25.759], [5.543, 4.767, 25.763], [5.807, 3.111, 16.003], [3.918, 10.055, 12.847], [8.002, 4.773, 23.312], [9.373, 10.02, 25.273], [5.299, 4.767, 23.562], [8.882, 1.18, 15.488], [6.977, 8.269, 27.29], [5.214, 10.052, 21.645], [6.982, 1.098, 19.74], [1.724, 1.273, 27.288], [5.386, 6.586, 21.708], [1.128, 8.366, 21.636], [2.766, 8.117, 22.909], [4.17, 4.769, 27.232], [9.417, 1.264, 27.232], [9.702, 9.21, 14.492], [2.763, 5.625, 19.292], [4.396, 0.854, 19.078], [2.091, 0.111, 18.879], [4.056, 8.885, 17.992], [5.871, 4.715, 17.792], [4.337, 3.684, 18.314], [7.811, 3.076, 14.045], [3.723, 9.532, 19.633], [5.6, 0.707, 14.547], [2.33, 3.349, 16.271], [5.674, 6.944, 14.882], [7.583, 9.864, 18.881], [2.746, 4.767, 23.575], [7.68, 3.172, 17.7], [10.587, 10.126, 21.671], [6.914, 5.905, 16.797], [7.881, 6.609, 21.582], [0.609, 4.652, 11.633], [10.054, 7.13, 18.137], [6.462, 4.762, 19.692], [2.538, 2.948, 21.716], [9.607, 6.35, 13.289], [8.218, 8.047, 18.016], [4.559, 5.784, 15.782], [2.605, 8.435, 12.758], [3.106, 5.624, 21.323], [0.781, 4.526, 16.013], [9.052, 5.161, 19.241], [1.043, 0.906, 16.654], [6.343, 0.213, 16.888], [1.96, 2.84, 19.011], [1.536, 5.498, 14.451], [1.611, 5.963, 17.579], [6.207, 0.672, 12.004], [0.244, 10.17, 15.545], [0.399, 10.246, 11.794], [0.344, 8.62, 17.075], [7.314, 2.049, 15.86], [1.441, 6.846, 12.461], [1.827, 1.923, 11.592], [2.836, 1.76, 17.828], [10.232, 8.064, 19.791], [3.752, 0.672, 16.373], [9.751, 1.659, 19.577], [7.213, 6.504, 12.048], [1.064, 5.027, 19.951], [9.224, 3.334, 19.414]]}, "run_times": ["melt and quench of 2 cells with the learned potential PET-MAD, 64 runs (192 atoms): 3,184 to 7,906 s each on 4 vCPUs (AMD EPYC, Intel Xeon).", "r²SCAN relaxation, 128 runs (192 atoms): 1,016 to 10,690 s each on 16 vCPUs (AMD EPYC, Intel Xeon).", "HSE06 single point, 4 runs (192 atoms): 844 to 1,442 s each on 16 vCPUs (AMD EPYC)."]}